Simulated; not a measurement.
{"formula": "Ni4PtAl5", "space_group": "P4/mmm", "property": "relaxed structure and formation energy", "method": {"name": "r²SCAN", "program": "dft", "known_error": "On alloys and other crystals with few anions or none in our tests, it missed measured formation enthalpies by 0.05 eV per atom and volumes by 1.5% on average. Its competing phases and elements may have used any of our builds. Put on one zero, their energies agreed within 0.13 meV per atom in nine of ten, but about one magnetic run in fifty ended in another state."}, "notes": ["A learned potential took the relaxation's first steps, and DFT finished it. No distortion of lower symmetry was looked for, except any that an order of spins or orbitals brings, so the crystal may be unstable against one.", "The values with spin–orbit coupling rest on a further run, with no atom moved. All the others leave it out.", "The hull is built from a list of measured and predicted phases of these elements, in the same method. Most of those were relaxed by a learned potential and then loosely by DFT, which in a few left the potential's cell as it was.", "In our tests the cohesive energies of 22 transition metals missed by 0.4 eV per atom on average, and a compound carries its elements' errors in proportion.", "The states at the Fermi level are averaged over about 0.1 eV.", "A label such as Ni1 counts that element's sites, in the structure's order.", "The formation energy is relative to ferromagnetic fcc Ni, fcc Pt and fcc Al.", "Our list of phases has no other structure of this formula, so none was compared."], "structure": {"cell": {"a": 2.888, "c": 14.724}, "sites": [["Ni", "2g", 0, 0, 0.2108], ["Ni", "2g", 0, 0, 0.4043], ["Pt", "1a", 0, 0, 0], ["Al", "1d", 0.5, 0.5, 0.5], ["Al", "2h", 0.5, 0.5, 0.1148], ["Al", "2h", 0.5, 0.5, 0.3073]], "relaxed_in": "r²SCAN", "before_relaxation": {"source": "a calculated one from the Alexandria database", "space_group": "P4/mmm", "cell": {"a": 2.94, "c": 14.614}, "sites": [["Ni", "2g", 0, 0, 0.2097], ["Ni", "2g", 0, 0, 0.4037], ["Pt", "1a", 0, 0, 0], ["Al", "1d", 0.5, 0.5, 0.5], ["Al", "2h", 0.5, 0.5, 0.1138], ["Al", "2h", 0.5, 0.5, 0.3067]]}}, "values": {"formation_energy_eV_per_atom": -0.733, "energy_above_hull_meV_per_atom": 30, "cohesive_energy_eV_per_atom": 4.96, "band_gap_eV": 0.0, "states_at_fermi_level_per_eV_per_atom": 0.39, "unenhanced_sommerfeld_coefficient_mJ_per_K2_per_mol_of_atoms": 0.91, "density_g_per_cm3": 7.64, "volume_Å3_per_atom": 12.28, "magnetic_order": "none", "formation_energy_with_spin_orbit_eV_per_atom": -0.726, "band_gap_with_spin_orbit_eV": 0.0, "states_at_fermi_level_with_spin_orbit_per_eV_per_atom": 0.4, "dimensions_of_bonding": 3, "is_polar": false, "nearest_neighbours_Å": {"Ni–Al": 2.48, "Pt–Al": 2.65}, "neighbours": {"Ni1": "8 Al (4 at 2.48 and 4 at 2.49 Å) and 5 Ni (1 at 2.85 and 4 at 2.89 Å)", "Ni2": "8 Al (4 at 2.48 and 4 at 2.49 Å) and 6 Ni (1 at 2.82, 1 at 2.85 and 4 at 2.89 Å)", "Pt": "8 Al at 2.65 Å and 4 Pt at 2.89 Å", "Al1": "8 Ni at 2.48 Å and 6 Al (2 at 2.84 and 4 at 2.89 Å)", "Al2": "4 Ni at 2.48 Å, 4 Pt at 2.65 Å and 5 Al (1 at 2.83 and 4 at 2.89 Å)", "Al3": "8 Ni at 2.49 Å and 6 Al (1 at 2.83, 1 at 2.84 and 4 at 2.89 Å)"}, "shortest_distances_of_other_pairs_Å": {"Ni–Pt": 3.1}, "lowest_mixture_of_other_formulas": [{"formula": "NiAl", "space_group": "Pm-3m", "share_of_atoms": 0.8, "formation_energy_eV_per_atom": -0.676, "structure_is_from": "the Materials Project"}, {"formula": "PtAl", "space_group": "P2_13", "share_of_atoms": 0.2, "formation_energy_eV_per_atom": -1.11, "structure_is_from": "the Materials Project"}], "energy_above_that_mixture_meV_per_atom": 30}, "notes_on_the_results": {"notes": ["The relaxed crystal is itself among the listed phases, one from Alexandria.", "No lower state came from starting with parallel or opposed spins."]}, "run_times": {"relaxation_and_ground_state": ["The learned potential PET-OMat, first guess at the structure, which DFT may not use (10 atoms): 10 s on 4 vCPUs (Intel Xeon).", "r²SCAN single point, 11 runs: from 10 s (10 atoms, 288 k-points, light settings) to 31 s (20 atoms, 144 k-points, spin-polarised, light settings) on 4 vCPUs (AMD EPYC), summing to 3.3 min.", "r²SCAN relaxation (10 atoms, 324 k-points, 6 steps): 19 s on 4 vCPUs (AMD EPYC).", "r²SCAN relaxation (10 atoms, 864 k-points, 5 steps): 10 s on 16 vCPUs (AMD EPYC).", "r²SCAN single point with band energies (10 atoms, 392 k-points, bands at 198 k-points): 8 s on 16 vCPUs (AMD EPYC).", "r²SCAN single point with density of states (10 atoms, 162 k-points, 1,296-point k-mesh for the density of states): 18 s on 4 vCPUs (AMD EPYC).", "r²SCAN+SOC single point with density of states (10 atoms, 162 k-points, 1,296-point k-mesh for the density of states): 17 s on 16 vCPUs (AMD EPYC).", "Together these used 26 vCPU-minutes."]}}